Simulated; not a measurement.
{"formula": "Ra2CuO2Br", "space_group": "R-3m", "property": "relaxed structure and formation energy", "method": {"name": "r²SCAN+rVV10", "program": "dft", "known_error": "On compounds with a large volume per atom in our tests, it missed measured formation enthalpies by 0.06 eV per atom and volumes by 1.7% on average."}, "notes": ["A learned potential took the relaxation's first steps, and DFT finished it. No distortion of lower symmetry was looked for, except any that an order of spins or orbitals brings, so the crystal may be unstable against one.", "The values with spin–orbit coupling rest on a further run, with no atom moved. All the others leave it out.", "The hull is built from a list of measured and predicted phases of these elements, in the same method. Most of those were relaxed by a learned potential and then loosely by DFT, which in a few left the potential's cell as it was.", "In our tests the cohesive energies of 22 transition metals missed by 0.4 eV per atom on average, and a compound carries its elements' errors in proportion.", "The formation energy is relative to bcc Ra, fcc Cu, O₂ molecules and solid Br₂.", "Our list of phases has no other structure of this formula, so none was compared.", "Nearly all the compounds of Ra from which the hull is built are copies of like elements' compounds, so a missing competing phase is likelier than usual.", "r²SCAN binds monovalent Cu in oxides too weakly against divalent Cu and the metal, by about 0.1 eV for each Cu atom in our test against measurement. So it makes Cu₂O unstable against CuO and Cu, though the real one is stable.", "Radium has no stable isotope, so this crystal is radioactive.", "r²SCAN+rVV10 puts Cu's and Ag's filled d levels too high, so such a compound's gap is typically 0.8 to 1.5 eV too narrow, and can close."], "structure": {"cell": {"a": 4.425, "c": 29.529}, "sites": [["Ra", "6c", 0, 0, 0.2491], ["Cu", "3a", 0, 0, 0], ["O", "6c", 0, 0, 0.0604], ["Br", "3b", 0, 0, 0.5]], "relaxed_in": "r²SCAN+rVV10", "before_relaxation": {"source": "a guess, made by putting other elements into another crystal's structure, with its cell estimated from like compounds, by learned potentials and a fit to DFT's volumes", "space_group": "R-3m", "cell": {"a": 4.45, "c": 30.103}, "sites": [["Ra", "6c", 0, 0, 0.2514], ["Cu", "3a", 0, 0, 0], ["O", "6c", 0, 0, 0.0593], ["Br", "3b", 0, 0, 0.5]]}}, "values": {"formation_energy_eV_per_atom": -2.157, "energy_above_hull_meV_per_atom": 0, "cohesive_energy_eV_per_atom": 4.6, "band_gap_eV": 2.23, "gap_is_direct": false, "least_direct_gap_eV": 2.41, "density_g_per_cm3": 6.24, "volume_Å3_per_atom": 27.82, "magnetic_order": "none", "formation_energy_with_spin_orbit_eV_per_atom": -2.157, "band_gap_with_spin_orbit_eV": 2.22, "least_direct_gap_with_spin_orbit_eV": 2.4, "dimensions_of_bonding": 3, "is_polar": false, "nearest_neighbours_Å": {"Cu–O": 1.78, "Ra–O": 2.65, "Ra–Br": 3.53}, "neighbours": {"Ra": "3 O at 2.65 Å and 3 Br at 3.53 Å [RaO₃Br₃ octahedron, angles 78 to 113°]", "Cu": "2 O at 1.78 Å (180° apart)", "O": "1 Cu at 1.78 Å and 3 Ra at 2.65 Å", "Br": "6 Ra at 3.53 Å"}, "shortest_distances_of_other_pairs_Å": {"Ra–Cu": 3.57}, "lowest_mixture_of_other_formulas": [{"formula": "Ra2CuO3", "space_group": "Immm", "share_of_atoms": 0.5, "formation_energy_eV_per_atom": -2.091, "structure_is_by_analogy": true}, {"formula": "Ra2OBr2", "space_group": "Ibam", "share_of_atoms": 0.417, "formation_energy_eV_per_atom": -2.624, "structure_is_by_analogy": true}, {"formula": "Cu", "share_of_atoms": 0.083}], "energy_above_that_mixture_meV_per_atom": -18}, "notes_on_the_results": {"notes": ["Through its 3 O and 3 Br, Ra shares edges with 9 Ra, and corners with 3 Ra (Ra–Br–Ra 180°). That count leaves out Cu.", "The relaxed crystal is itself among the listed phases, one built by analogy with a form of Ba₂CuO₂Br.", "No moments survive from a start with parallel spins.", "The band gap is indirect, from the zone-boundary point k = (0.5, 0, 0.5) to Γ. The least direct gap lies at the zone-boundary point k = (0.5, 0, 0.5). Here k is in the reciprocal axes of the conventional cell."]}, "run_times": {"relaxation_and_ground_state": ["The learned potential PET-MAD, first guess at the structure, which DFT may not use (6 atoms): 10 s on 4 vCPUs (AMD EPYC).", "r²SCAN+rVV10 single point, 3 runs (6 atoms): from 8 s (49 k-points) to 30 s (50 k-points, spin-polarised) on 4 vCPUs, summing to 52 s.", "r²SCAN+rVV10 relaxation (6 atoms, 50 k-points, 6 steps): 44 s on 4 vCPUs (AMD EPYC).", "r²SCAN+rVV10 single point with band energies, 2 runs (6 atoms, 50 k-points): 10 s (bands at 28 k-points) and 23 s (bands at 49 k-points) on 4 vCPUs.", "r²SCAN+rVV10+SOC single point with band energies (6 atoms, 49 k-points, bands at 9 k-points): 57 s on 4 vCPUs (Intel Xeon).", "Together these used 13 vCPU-minutes."]}}